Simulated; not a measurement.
{"formula": "BaAg2ThBr8", "space_group": "P-1", "property": "orbital make-up of the electronic states", "method": {"name": "r²SCAN+rVV10, with Löwdin's projections of the states", "program": "our DFT code", "known_error": "In our tests on 61 crystals, our DFT code and VASP agreed within 0.05 eV on a centre and 1 point on a share nine times in ten, but another choice of orbitals often changes a share by 10 to 60% of itself, and typically moves a centre by 0.1 eV, or by 0.3 for an early metal's d and 0.7 for a metal's p."}, "notes": ["Our DFT code projects the states on free atoms' orbitals, made orthogonal by Löwdin's method, and our own script averages over energy, so counts and shares are approximate.", "A shell's centre is the mean energy of the middle 80% of its filled states, over all its element's atoms, and its marks are the means around their 10% and 90% points. Its count includes its share of the bonds, so a formally empty shell has one too.", "Energies are from the valence-band top, and states are counted down to −12 eV, or −17 for Ba 5p, Th 6d and Br 4p. A shell may have gaps between its marks, so its centre is a mean and needn't be a level. Weight in a distant band can pull a mark far out, and the centre too.", "The shares of the highest filled and the lowest empty state are means over any states that are degenerate with them. Those within 0.3 eV can differ, since a flatter band nearby can outweigh that state.", "In reality the 5f states of Th are much changed by spin–orbit coupling and by correlation, which are left out, so their figures are only a rough guide.", "The rest of the states lies in shells that aren't named, such as most elements' outer s, or in no orbital, as between the atoms. Most metals' empty p shells aren't projected on, so their neighbours' counts and shares take in part of that weight.", "The empty d shell of Ba is projected on for the shares, and not for the counts.", "The d shells of Ba and Th are wide enough to take in part of the neighbours' states, so their weight in the filled states can be too high.", "The f shell of Th is empty in the free atom, so its count is mixed in from other states, and its weight in the filled states depends much on the projection.", "r²SCAN puts the empty f levels of Th too low, so their share of the lowest empty states can be too high.", "These states are calculated without spin–orbit coupling, which would split Ba 5p, Br 4p, Th 5f and Th 6d.", "The remaining notes are on the crystal's structure and ground state.", "r²SCAN+rVV10 puts Cu's and Ag's filled d levels too high, so such a compound's gap is typically 1 to 2 eV too narrow, and can close."], "structure": {"cell": {"a": 6.62, "b": 7.017, "c": 9.456, "alpha": 69.06, "beta": 90.68, "gamma": 79.51}, "sites": [["Ag", "2i", 0.4723, 0.7085, 0.8089], ["Ba", "1a", 0, 0, 0], ["Th", "1b", 0, 0, 0.5], ["Br", "2i", 0.0781, 0.2834, 0.2064], ["Br", "2i", 0.1253, 0.2354, 0.6614], ["Br", "2i", 0.3963, 0.7527, 0.5271], ["Br", "2i", 0.457, 0.7319, 0.0765]], "relaxed_in": "r²SCAN+rVV10", "starting_structure": "a calculated one from the Alexandria database"}, "values": {"filled_shells": {"Ag 4d": {"electrons_per_atom": 9.9, "centre_eV": -2.31, "lower_mark_eV": -3.6, "upper_mark_eV": -0.8}, "Ba 5p": {"electrons_per_atom": 6.0, "centre_eV": -12.36, "lower_mark_eV": -12.9, "upper_mark_eV": -12.2}, "Th 6d": {"electrons_per_atom": 2.1, "centre_eV": null, "lower_mark_eV": null, "upper_mark_eV": -1.9}, "Th 5f": {"electrons_per_atom": 0.6, "centre_eV": -1.95, "lower_mark_eV": -2.9, "upper_mark_eV": -1.0}, "Br 4p": {"electrons_per_atom": 5.4, "centre_eV": -2.36, "lower_mark_eV": -3.7, "upper_mark_eV": -0.9}}, "shares_within_0.3_eV_of_the_valence_band_top_percent": {"Br 4p": 61, "Ag 4d": 34, "Ba 5d": 1, "Th 6d": 1, "Th 5f": 1, "the rest": 3}, "shares_within_0.3_eV_of_the_conduction_band_bottom_percent": {"Th 5f": 88, "Br 4p": 3, "Th 6d": 3, "Ba 5d": 2, "the rest": 4}, "shares_of_the_highest_filled_state_percent": {"Br 4p": 66, "Ag 4d": 30, "Th 6d": 1, "the rest": 3}, "shares_of_the_lowest_empty_state_percent": {"Th 5f": 91, "Br 4p": 2, "the rest": 7}}, "ground_state": {"method": "r²SCAN+rVV10", "program": "our DFT code", "energy_above_hull_meV_per_atom": 83, "magnetic_order": "none"}, "notes_on_the_results": {"notes": ["Part of Th 6d lies far down, among the s bands, which pull its lower mark down to −14.7 eV, and can pull its centre too, which comes out at −4.39 eV, so neither is given as a value.", "The highest energy at which Ba 5p holds most of the states is −12.20 eV, and the next band begins 7.90 eV above that."]}, "run_times": {"this_property": ["Our DFT code, r²SCAN+rVV10 single point with density of states, 2 runs (12 atoms, 48 k-points, 567-point k-mesh for the density of states): 91 s to 1.9 min each on 16 vCPUs (Intel Xeon).", "Of these, the runs added for the analysis of the shells (methods run: r²SCAN+rVV10) used 24 vCPU-minutes.", "Of these, the runs added for the analysis of the band edges (methods run: r²SCAN+rVV10) used 31 vCPU-minutes.", "A calculation may also rest on runs that weren't added for it."]}}